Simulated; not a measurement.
{"film": "hydrogenated amorphous carbon (a-C:H) with 36% H", "guest": "Mg", "method": "Plane-wave PAW DFT in our DFT code, at Γ, in fixed periodic cells with one added atom of the guest. Many starts were proposed by a learned potential, and r²SCAN found every structure here, with a cutoff of 330 eV, coarse grids and a held total spin. Energies are single points at those structures, with a free spin and the program's search for lower electronic states, in r²SCAN, r²SCAN+rVV10 and PBEsol at 570 eV, and in HSE06 and DD-PBE0 at 510 eV. (The cutoffs are smooth, and the program's warnings quote their upper ends, 10% higher.) Another method may prefer another site, spin or path than r²SCAN's. DD-PBE0 is PBE0 with 1/ε∞ of exact exchange, here 0.27. A full shell with a wide gap was tested for a magnetic state only in r²SCAN. There is no spin–orbit coupling, and no thermal or zero-point term. A cell's highest filled and lowest empty Kohn–Sham levels are given where they lie at the guest, shifted for its images, which can put them outside the gap.", "cells": "The film is modelled by 5 periodic cells, with no surface, which were chosen from 12 for a low energy and a wide gap. Each was built from chosen groups, with no dangling bond, by Wooten, Winer and Weaire's bond switching on our own rough springs, at a chosen 1.75 g/cm³, so its chemistry is assumed, and a deposited film has more defects. The learned potential PET-MAD-S 1.6 then relaxed each, with or without a brief anneal, and kept whichever of 20 or more local disturbances lowered it, and r²SCAN+rVV10 relaxed it to zero stress. This record uses 2 of them.", "check_against_measurements": "We found no measured energy of solution or charge level to check these against. Ten ions' bonds in silica, two silicate glasses and As₂Se₃ were a mean of 3.7% from those in X-ray absorption, and mostly too long, which missed our mark of 3%. The measured ions have compensating charges nearby, which these lack, and six are in a glass of another composition.", "known_errors": "Cells scatter by a median 0.14 eV, and in 10 trials another seed's first search moved the stablest energy by a mean of 0.15 eV (each about 6% of a typical one), and at worst by 0.65 eV. In cells four times as large, 9 energies at charge +1 moved by a mean of 0.02 eV (about 1%), 16 at +2 by 0.10 eV (2%), and 10 at higher charges by 0.25 eV (5%), and at worst by 0.53 eV. About a tenth of charged sites have a potential that is centred away from the guest, and can be further off. VASP's r²SCAN, at the same structures, differed from 21 energies of solution by a mean of 0.04 eV (1.5%). A search twice as hard found a site over 0.1 eV lower for 16 of 81 charges, and ended that much higher for 3. Real films have rarer and deeper sites, and other defects, than a few small cells do, and their density may differ.", "film_alone": {"atoms_in_a_cell": {"C": 96, "H": 54}, "density_g_per_cm3": 1.75, "r²SCAN_permittivity_at_Γ_as_a_median_of_three_cells": {"static": 3.82, "optical": 3.73}, "gap_at_Γ_eV": {"r²SCAN": 2.42, "r²SCAN+rVV10": 2.41, "PBEsol": 2.22, "HSE06": 3.15, "DD-PBE0": 4.03}}, "definitions": "An energy of solution is that of moving one atom from its own crystal (hcp Mg, relaxed in each semilocal method on a dense mesh), or from the vacuum, to the lowest site found in a cell. Any electrons go to or from the middle of that method's gap. A real contact sets another Fermi level, and each eV higher adds the charge × 1 eV, so a negative energy needn't mean that the metal dissolves. A charge is the whole cell's, and needn't be the guest's oxidation state. Its images are corrected by Kumagai and Oba's scheme. Charges from 0 to +2 were tried. A learned potential relaxed over 100 starts in a cell, in its voids and its bonds, and at each charge r²SCAN relaxed the lowest few and some others. In cell 2 r²SCAN also started from low sites found there for La. The guest replaces no atom, so a slow reaction with the film could end lower. A charge has values only if r²SCAN leaves no loose electron, hole or spin in the film in at least half of the cells, though the film's own bonds may take up or give a pair of electrons. A level under 0 or over the gap lies in a band. Two of the film's atoms count as bonded up to 0.33 Å over their covalent radii's sum, unless both are Si, Ge, B or P and they share two or more N, O or C neighbours. A bond is listed as broken or made only if their distance also changes by over 0.5 Å, and a metal's contacts with metals, Si or Ge aren't listed.", "stablest_charge_at_mid-gap": {"r²SCAN": "0", "r²SCAN+rVV10": "0", "PBEsol": "0", "HSE06": "0", "DD-PBE0": "0"}, "mean_charge_levels_over_the_valence_edge_eV": {"r²SCAN": {"+2/0": 0.02}, "r²SCAN+rVV10": {"+2/0": 0.01}, "PBEsol": {"+2/0": 0.04}, "HSE06": {"+2/0": 0.39}}, "methods_agree_on": {"the_stablest_charge": true, "the_sign_from_its_crystal": true, "the_sign_from_the_free_atom": true}, "by_charge": {"0": {"mean_from_its_crystal_eV": {"r²SCAN+rVV10": 0.74, "PBEsol": 0.95}, "mean_from_the_free_atom_eV": {"r²SCAN+rVV10": -1.07, "PBEsol": -0.77, "HSE06": -0.44, "DD-PBE0": -0.45}, "r²SCAN_lowest_sites": {"cell 1": {"film's_bonds_changed": {"broken": {"C–H": 1}}, "neighbours_Å": "H 1.71, C 2.16, C 2.35, C 2.59", "guest's_Bader_charge_e": 1.63, "cell's_moment_μB": 0}, "cell 2": {"film's_bonds_changed": {"broken": {"C–H": 1}, "made": {"C–H": 1}}, "neighbours_Å": "C 2.12, C 2.22, C 2.46, C 2.57, C 2.70", "guest's_Bader_charge_e": 1.62, "cell's_moment_μB": 0}}}, "+2": {"mean_from_its_crystal_eV": {"r²SCAN+rVV10": 3.12}, "mean_from_the_free_atom_eV": {"r²SCAN+rVV10": 1.31, "PBEsol": 1.38, "HSE06": 1.93, "DD-PBE0": 1.92}, "r²SCAN_lowest_sites": {"cell 1": {"from_its_crystal_eV": 3.41, "charge_correction_in_that_eV": 1.82, "film's_bonds_changed": "none", "neighbours_Å": "C 2.18, H 2.21, C 2.30, C 2.32, C 2.44, C 2.50, C 2.51", "guest's_Bader_charge_e": 1.71, "cell's_moment_μB": 0}, "cell 2": {"charge_correction_in_that_eV": 1.86, "film's_bonds_changed": "none", "neighbours_Å": "H 1.96, H 2.19, C 2.22, H 2.30, C 2.31, C 2.34", "guest's_Bader_charge_e": 1.7, "cell's_moment_μB": 0}}}}, "charges_with_no_value": {"+1": "In r²SCAN much of the spin lies in the film, away from the guest, in most or all of the cells."}, "doubts": ["Some of these results are doubtful; see the notes after them."], "notes_on_the_results": {"doubts": ["No lower charge than the stablest was tried.", "At charge 0 in cell 1, the film ends 1.11 eV lower in r²SCAN once the guest is taken out again, and that gain isn't counted.", "At charge +2 in cell 1, in PBEsol, a hole lies in the film, or in a new bond between its anions.", "At charge +2 in cell 2, in r²SCAN and r²SCAN+rVV10, a hole lies in the film, or in a new bond between its anions."]}, "run_times": ["the guest's starting places, by geometry alone, 2 runs: 28 to 29 s each on 4 vCPUs (Intel Xeon).", "relaxations with a learned potential, and not DFT, 12 runs (151 atoms): 6 to 36 s each on one shared H100.", "relaxations at each charge, in r²SCAN at the searches' cutoff, in our DFT code, 2 runs (151 atoms): 398 to 703 s each on 8 vCPUs (AMD EPYC).", "single points in r²SCAN, then r²SCAN+rVV10, then PBEsol, with the search for lower states, in our DFT code, 8 runs (150 to 151 atoms): 64 to 326 s each on 8 vCPUs (AMD EPYC, AMD EPYC 9755, Intel Xeon).", "single points in HSE06, then DD-PBE0, with the search for lower states, in our DFT code, 2 runs (150 atoms): 14 s each on one H200.", "relaxations of the film with the guest taken out, in r²SCAN at the searches' cutoff, in our DFT code, 4 runs (150 atoms): 102 to 228 s each on 4 vCPUs (AMD EPYC, AMD EPYC 9755).", "single points in r²SCAN, with the search for lower states, in our DFT code, 4 runs (150 atoms): 150 to 345 s each on 8 vCPUs (AMD EPYC 9755, Intel Xeon).", "single points in HSE06, then DD-PBE0, with the search for lower states, in our DFT code, 6 runs (151 atoms): 13 to 39 s each on one H100.", "relaxations at each charge, in r²SCAN at the searches' cutoff, in our DFT code, 4 runs (151 atoms): 61 to 172 s each on 4 vCPUs (AMD EPYC 9755).", "the free atom in r²SCAN, in our DFT code (1 atoms): 39 s on 8 vCPUs (AMD EPYC).", "the free atom in r²SCAN+rVV10, in our DFT code (1 atoms): 51 s on 8 vCPUs (AMD EPYC).", "the free atom in PBEsol, in our DFT code (1 atoms): 7 s on 8 vCPUs (AMD EPYC).", "the free atom in HSE06, in our DFT code (1 atoms): 27 s on 8 vCPUs (AMD EPYC).", "the free atom in DD-PBE0, in our DFT code (1 atoms): 29 s on 8 vCPUs (AMD EPYC).", "the guest's own crystal, relaxed in r²SCAN, in our DFT code (2 atoms): 18 s on 8 vCPUs (AMD EPYC).", "the guest's own crystal, relaxed in r²SCAN+rVV10, in our DFT code (2 atoms): 13 s on 8 vCPUs (AMD EPYC).", "the guest's own crystal, relaxed in PBEsol, in our DFT code (2 atoms): 9 s on 8 vCPUs (AMD EPYC)."]}